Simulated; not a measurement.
{"formula": "Pd4Au3Sb", "space_group": "I4/mmm", "property": "Mössbauer parameters", "of": {"nucleus": "121Sb"}, "method": {"name": "r²SCAN", "program": "dft", "known_error": "In our tests its isomer shifts missed 16 measured ones by 0.5 mm/s on average, and its quadrupole couplings missed 83 measured ones of various elements, three of them Sb's, by 10% in the median."}, "notes": ["The parameters are for atoms at rest. Velocities are for the γ ray of 37.13 keV. The coupling is eQVzz, for the ground level's tabulated quadrupole moment Q of −543 mb (Stone, IAEA, INDC(NDS)-0833, 2021).", "The isomer shift is against InSb, from the density at the nucleus by a straight line that is fitted to the measured shifts of 16 sites. In our tests that line put InSb itself at +0.47 mm/s, and not at zero. How well it ranks similar crystals hasn't been tested.", "Spin–orbit coupling is left out, which can move the gradients at and beside Au and Sb. In our tests it moved some heavy elements' by next to nothing, and Bi's in Bi₂Se₃ by over half."], "caution": "The crystal's structure or ground state is in some doubt; see the notes after the results.", "structure": {"cell": {"a": 4.752, "c": 11.788}, "sites": [["Pd", "8g", 0, 0.5, 0.1218], ["Au", "2a", 0, 0, 0], ["Au", "4e", 0, 0, 0.2465], ["Sb", "2b", 0, 0, 0.5]], "relaxed_in": "r²SCAN", "starting_structure": "a calculated one from the Alexandria database"}, "values": {"sites": {"Sb": {"isomer_shift_mm_per_s": 0.79, "quadrupole_coupling_mm_per_s": -2.62, "Vzz_1e21_V_per_m2": 5.99, "asymmetry": 0, "Vzz_axis": "along c (towards a neighbouring Au)"}}}, "ground_state": {"method": "r²SCAN", "program": "dft", "energy_above_hull_meV_per_atom": 40, "magnetic_order": "none"}, "notes_on_the_results": {"notes": ["By Löwdin's projections, Sb's valence shell holds 1.61 s and 3.29 p electrons, of which the p orbital along the axis of Vzz holds 1.06 electrons, and the two across it 1.11 each on average. These counts move charge from anions to cations, so they compare only between sites with like neighbours, and to about 0.03 electron. In our tests an imbalance of under 0.2 electron followed the gradient poorly. In a few test crystals an s electron was worth about −19 mm/s of shift, and a p electron +1.", "The remaining notes are on the crystal's structure and ground state.", "The crystal's relaxation moved far from the starting structure."]}, "run_times": {"this_property": ["r²SCAN single point with electric field gradients (8 atoms, 3,087 k-points): 24 s on 16 vCPUs (Intel Xeon).", "r²SCAN single point with electric field gradients (8 atoms, 1,600 k-points): 24 s on 4 vCPUs (AMD EPYC).", "r²SCAN single point (8 atoms, 864 k-points): 26 s on 4 vCPUs (AMD EPYC).", "Together these used 9.7 vCPU-minutes."]}}